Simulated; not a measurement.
{"series": "Wet etching of SiH₂(SiH₃)–H, with 3 further water molecules", "what_changes": "the etchant", "about": "These values are gathered from the members' own records, and the series may have further members that aren't given here. A pair of members is compared in the methods that have both. The methods disagree on it if two put it in opposite orders, each by more than any stated margin, and it's otherwise too close to tell if one is within that margin. Signs are counted likewise. A percentage is null where the mean size is within the margin. Agreement between methods doesn't show that they're right.", "quantities": [{"quantity": "the free-energy barrier at 25 °C, in kJ/mol, as the largest rise from the separate reactants, their complex or an intermediate", "methods_and_checks": ["Each cluster is a free molecule, whose name gives the bond that breaks after a dash, or as atoms 1 and 2 of its SMILES, and one step's rate isn't a film's etch rate. The functionals' values are def2-TZVPD single points by PySCF 2.15.1, in SMD water unless another continuum is named, on B3LYP-D4's structures, which a learned potential proposed, and with B3LYP-D4's vibrations. Any CCSD(T) is Psi4 1.11's DLPNO, with MP2's correction to the basis limit and ωB97M-V's solvation. The separate reactants are the cluster alone, and the etchant with its waters, each at 1 mol/L but for water, which is pure. Every method's barrier is along the path whose top is the lowest found by ωB97M-V, though it may start from a minimum beside that path, and every method's highest free energy is on that same path, which needn't be the lowest by the other methods. These calculations missed their check against measurements. ωB97M-V's barriers are 13 kJ/mol (17%) off on average for molecules in water, and order 49 of 53 clearly different pairs rightly, but its differences are about as far off as the measured ones are large. Against films' etch rates it's 27 kJ/mol (30%) off for Si, Ge and their compounds, and 44 (54%) too low for metals' oxides. It orders only 24 of 35 clear pairs of films rightly, and wrongly makes nitride faster than silica in dilute HF, and Ge slower than Si in H₂O₂.", {"for": ["OH⁻", "H₃O⁺ (hydrolysis)", "water, helped by H₃PO₄", "water, helped by NH₃", "OH⁻ with N(CH₃)₄⁺"], "about": "Water's own path also runs in such a bath, so a barrier above water's doesn't mean that this etchant slows the step."}, {"for": ["H₃O⁺ (hydrolysis)"], "about": "H₃O⁺ has to stay beside the bond, and one of its own few waters attacks, so its barrier is probably higher than in a bath. "}, {"for": ["HF with H₃O⁺", "F⁻ with NH₄⁺", "HF₂⁻ with NH₄⁺", "OH⁻ with N(CH₃)₄⁺", "H₂O₂ with HF, as an oxidant", "H₂O₂ with F⁻, as an oxidant", "H₂O₂ with NH₃, as an oxidant", "H₂O₂ with HCl, as an oxidant", "peracetic acid with HF, as an oxidant", "H₂SO₅, as an oxidant"], "about": "The etchant's parts start together, and the cost of bringing them together from a dilute bath is left out."}, {"for": ["H₂O₂, as an oxidant", "HO₂⁻, as an oxidant", "peracetic acid, as an oxidant", "H₂O₂ with HF, as an oxidant", "H₂O₂ with F⁻, as an oxidant", "H₂O₂ with NH₃, as an oxidant", "H₂O₂ with HCl, as an oxidant", "peracetic acid with HF, as an oxidant", "H₂SO₅, as an oxidant"], "about": "In our oxidations by peroxides, ωB97M-V is on average 14 kJ/mol (about 12% of the barrier) above CCSD(T) at 100 highest saddles whose O–O is over 1.7 Å, by up to 49, but on average level with it at 292 shorter ones. So a barrier with a long O–O is probably too high, and its choice between two mechanisms with unlike O–O lengths is unreliable."}, {"for": ["H₂O₂, as an oxidant", "HO₂⁻, as an oxidant", "peracetic acid, as an oxidant", "H₂O₂ with HF, as an oxidant", "H₂O₂ with F⁻, as an oxidant", "H₂O₂ with NH₃, as an oxidant", "H₂O₂ with HCl, as an oxidant", "peracetic acid with HF, as an oxidant", "H₂SO₅, as an oxidant"], "about": "The products' complex is the lowest oxidised form that was found, which may lie further steps beyond the last saddle."}], "members": [{"member": "water", "note": "Direct.", "ωB97M-V": 129.6, "PBE0-D3(BJ)": 119.1, "r²SCAN-D4": 111.9, "LC-ωPBE-D3(BJ)": 127.1, "CCSD(T)": 145.9, "ωB97M-V in C-PCM": 139.1}, {"member": "OH⁻", "note": "Associative.", "ωB97M-V": 64.9, "PBE0-D3(BJ)": 63.3, "r²SCAN-D4": 61.2, "LC-ωPBE-D3(BJ)": 72.2, "CCSD(T)": 73.8, "ωB97M-V in C-PCM": 62.9}, {"member": "H₃O⁺ (hydrolysis)", "note": "Direct. Its record lists a doubt.", "PBE0-D3(BJ)": 127.0, "r²SCAN-D4": 119.5, "LC-ωPBE-D3(BJ)": 135.1, "CCSD(T)": 142.7, "ωB97M-V in C-PCM": 132.8}, {"member": "HF", "note": "Direct.", "ωB97M-V": 89.5, "PBE0-D3(BJ)": 85.9, "r²SCAN-D4": 76.4, "LC-ωPBE-D3(BJ)": 90.6, "CCSD(T)": 102.4, "ωB97M-V in C-PCM": 96.3}, {"member": "F⁻", "note": "Associative.", "ωB97M-V": 114.1, "PBE0-D3(BJ)": 106.6, "r²SCAN-D4": 96.3, "LC-ωPBE-D3(BJ)": 118.6, "CCSD(T)": 122.9, "ωB97M-V in C-PCM": 108.6}, {"member": "HF₂⁻", "note": "Associative.", "ωB97M-V": 82.1, "PBE0-D3(BJ)": 78.4, "r²SCAN-D4": 68.7, "LC-ωPBE-D3(BJ)": 87.6, "CCSD(T)": 94.0, "ωB97M-V in C-PCM": 80.2}, {"member": "HF with H₃O⁺", "note": "Direct. Its zero leaves out the coming together of HF and H₃O⁺ from a dilute bath, whose free energy is +21 kJ/mol by ωB97M-V at 1 mol/L, from three waters round each.", "ωB97M-V": 99.1, "PBE0-D3(BJ)": 95.5, "r²SCAN-D4": 88.2, "LC-ωPBE-D3(BJ)": 101.3, "CCSD(T)": 108.9, "ωB97M-V in C-PCM": 110.1}, {"member": "F⁻ with NH₄⁺", "note": "Associative. Its zero leaves out the coming together of F⁻ and NH₄⁺ from a dilute bath, whose free energy is −6 kJ/mol by ωB97M-V at 1 mol/L, from three waters round each.", "ωB97M-V": 104.0, "PBE0-D3(BJ)": 95.3, "r²SCAN-D4": 89.8, "LC-ωPBE-D3(BJ)": 110.6, "CCSD(T)": 112.0, "ωB97M-V in C-PCM": 96.1}, {"member": "HF₂⁻ with NH₄⁺", "note": "Associative. Its zero leaves out the coming together of HF₂⁻ and NH₄⁺ from a dilute bath, whose free energy is +11 kJ/mol by ωB97M-V at 1 mol/L, from three waters round each.", "ωB97M-V": 76.0, "PBE0-D3(BJ)": 72.0, "r²SCAN-D4": 69.7, "LC-ωPBE-D3(BJ)": 79.1, "CCSD(T)": 85.1, "ωB97M-V in C-PCM": 78.6}, {"member": "water, helped by H₃PO₄", "note": "Direct.", "ωB97M-V": 136.0, "PBE0-D3(BJ)": 126.3, "r²SCAN-D4": 118.7, "LC-ωPBE-D3(BJ)": 132.2, "ωB97M-V in C-PCM": 146.8}, {"member": "water, helped by NH₃", "note": "Associative.", "ωB97M-V": 92.4, "PBE0-D3(BJ)": 80.2, "r²SCAN-D4": 73.5, "LC-ωPBE-D3(BJ)": 89.8, "CCSD(T)": 104.1, "ωB97M-V in C-PCM": 92.8}, {"member": "OH⁻ with N(CH₃)₄⁺", "note": "Associative. Its zero leaves out the coming together of C₄H₁₂N⁺ and OH⁻ from a dilute bath, whose free energy is +6 kJ/mol by ωB97M-V at 1 mol/L, from three waters round each.", "ωB97M-V": 64.0, "PBE0-D3(BJ)": 58.0, "r²SCAN-D4": 53.8, "LC-ωPBE-D3(BJ)": 65.3, "ωB97M-V in C-PCM": 63.8}, {"member": "NH₂O⁻", "note": "Associative.", "ωB97M-V": 75.3, "PBE0-D3(BJ)": 71.6, "r²SCAN-D4": 63.8, "LC-ωPBE-D3(BJ)": 79.2, "CCSD(T)": 87.1, "ωB97M-V in C-PCM": 73.3}, {"member": "H₂O₂, as an oxidant", "note": "Oxidation in one step.", "ωB97M-V": 145.2, "PBE0-D3(BJ)": 132.1, "r²SCAN-D4": 103.8, "LC-ωPBE-D3(BJ)": 164.0, "CCSD(T)": 148.1, "ωB97M-V in C-PCM": 148.0}, {"member": "HO₂⁻, as an oxidant", "note": "Oxidation in several steps.", "ωB97M-V": 97.9, "PBE0-D3(BJ)": 81.6, "r²SCAN-D4": 50.5, "LC-ωPBE-D3(BJ)": 121.4, "CCSD(T)": 84.7, "ωB97M-V in C-PCM": 90.6}, {"member": "peracetic acid, as an oxidant", "note": "Oxidation in one step. Its record lists a doubt.", "ωB97M-V": 141.8, "PBE0-D3(BJ)": 123.3, "LC-ωPBE-D3(BJ)": 159.8, "CCSD(T)": 139.6, "ωB97M-V in C-PCM": 152.7}, {"member": "H₂O₂ with HF, as an oxidant", "note": "Oxidation in several steps. Its zero leaves out the coming together of HF and H₂O₂ from a dilute bath, whose free energy is +10 kJ/mol by ωB97M-V at 1 mol/L, from three waters round each.", "ωB97M-V": 140.6, "PBE0-D3(BJ)": 129.9, "r²SCAN-D4": 105.3, "LC-ωPBE-D3(BJ)": 153.6, "CCSD(T)": 148.1, "ωB97M-V in C-PCM": 154.0}, {"member": "H₂O₂ with F⁻, as an oxidant", "note": "Oxidation in several steps. Its zero leaves out the coming together of F⁻ and H₂O₂ from a dilute bath, whose free energy is −6 kJ/mol by ωB97M-V at 1 mol/L, from three waters round each.", "ωB97M-V": 143.4, "PBE0-D3(BJ)": 125.1, "r²SCAN-D4": 93.2, "LC-ωPBE-D3(BJ)": 167.9, "CCSD(T)": 138.4, "ωB97M-V in C-PCM": 136.4}, {"member": "H₂O₂ with NH₃, as an oxidant", "note": "Oxidation in several steps. Its zero leaves out the coming together of NH₃ and H₂O₂ from a dilute bath, whose free energy is +3 kJ/mol by ωB97M-V at 1 mol/L, from three waters round each.", "ωB97M-V": 112.7, "PBE0-D3(BJ)": 96.3, "r²SCAN-D4": 66.8, "LC-ωPBE-D3(BJ)": 131.8, "CCSD(T)": 104.8, "ωB97M-V in C-PCM": 115.4}, {"member": "H₂O₂ with HCl, as an oxidant", "note": "Oxidation in one step. Its zero leaves out the coming together of Cl⁻, H₃O⁺ and H₂O₂ from a dilute bath, whose free energy is +42 kJ/mol by ωB97M-V at 1 mol/L, from three waters round each.", "ωB97M-V": 145.0, "PBE0-D3(BJ)": 121.4, "r²SCAN-D4": 88.5, "LC-ωPBE-D3(BJ)": 166.5, "CCSD(T)": 131.4, "ωB97M-V in C-PCM": 143.4}, {"member": "peracetic acid with HF, as an oxidant", "note": "Oxidation in one step. Its zero leaves out the coming together of C₂H₄O₃ and HF from a dilute bath, whose free energy is +7 kJ/mol by ωB97M-V at 1 mol/L, from three waters round each. Its record lists a doubt.", "ωB97M-V": 139.4, "PBE0-D3(BJ)": 124.2, "LC-ωPBE-D3(BJ)": 156.2, "ωB97M-V in C-PCM": 150.3}, {"member": "H₂SO₅, as an oxidant", "note": "Oxidation in one step. Its zero leaves out the coming together of HSO₅⁻ and H₃O⁺ from a dilute bath, whose free energy is +20 kJ/mol by ωB97M-V at 1 mol/L, from three waters round each. Its record lists a doubt.", "ωB97M-V": 143.1, "PBE0-D3(BJ)": 112.0, "r²SCAN-D4": 77.5, "LC-ωPBE-D3(BJ)": 161.7, "CCSD(T)": 114.5, "ωB97M-V in C-PCM": 144.7}]}, {"quantity": "the path's highest free energy above the separate reactants at 25 °C, in kJ/mol", "methods_and_checks": ["Each cluster is a free molecule, whose name gives the bond that breaks after a dash, or as atoms 1 and 2 of its SMILES, and one step's rate isn't a film's etch rate. The functionals' values are def2-TZVPD single points by PySCF 2.15.1, in SMD water unless another continuum is named, on B3LYP-D4's structures, which a learned potential proposed, and with B3LYP-D4's vibrations. Any CCSD(T) is Psi4 1.11's DLPNO, with MP2's correction to the basis limit and ωB97M-V's solvation. The separate reactants are the cluster alone, and the etchant with its waters, each at 1 mol/L but for water, which is pure. Every method's barrier is along the path whose top is the lowest found by ωB97M-V, though it may start from a minimum beside that path, and every method's highest free energy is on that same path, which needn't be the lowest by the other methods. These calculations missed their check against measurements. ωB97M-V's barriers are 13 kJ/mol (17%) off on average for molecules in water, and order 49 of 53 clearly different pairs rightly, but its differences are about as far off as the measured ones are large. Against films' etch rates it's 27 kJ/mol (30%) off for Si, Ge and their compounds, and 44 (54%) too low for metals' oxides. It orders only 24 of 35 clear pairs of films rightly, and wrongly makes nitride faster than silica in dilute HF, and Ge slower than Si in H₂O₂.", {"for": ["OH⁻", "H₃O⁺ (hydrolysis)", "water, helped by H₃PO₄", "water, helped by NH₃", "OH⁻ with N(CH₃)₄⁺"], "about": "Water's own path also runs in such a bath, so a barrier above water's doesn't mean that this etchant slows the step."}, {"for": ["H₃O⁺ (hydrolysis)"], "about": "H₃O⁺ has to stay beside the bond, and one of its own few waters attacks, so its barrier is probably higher than in a bath. "}, {"for": ["HF with H₃O⁺", "F⁻ with NH₄⁺", "HF₂⁻ with NH₄⁺", "OH⁻ with N(CH₃)₄⁺", "H₂O₂ with HF, as an oxidant", "H₂O₂ with F⁻, as an oxidant", "H₂O₂ with NH₃, as an oxidant", "H₂O₂ with HCl, as an oxidant", "peracetic acid with HF, as an oxidant", "H₂SO₅, as an oxidant"], "about": "The etchant's parts start together, and the cost of bringing them together from a dilute bath is left out."}, {"for": ["H₂O₂, as an oxidant", "HO₂⁻, as an oxidant", "peracetic acid, as an oxidant", "H₂O₂ with HF, as an oxidant", "H₂O₂ with F⁻, as an oxidant", "H₂O₂ with NH₃, as an oxidant", "H₂O₂ with HCl, as an oxidant", "peracetic acid with HF, as an oxidant", "H₂SO₅, as an oxidant"], "about": "In our oxidations by peroxides, ωB97M-V is on average 14 kJ/mol (about 12% of the barrier) above CCSD(T) at 100 highest saddles whose O–O is over 1.7 Å, by up to 49, but on average level with it at 292 shorter ones. So a barrier with a long O–O is probably too high, and its choice between two mechanisms with unlike O–O lengths is unreliable."}, {"for": ["H₂O₂, as an oxidant", "HO₂⁻, as an oxidant", "peracetic acid, as an oxidant", "H₂O₂ with HF, as an oxidant", "H₂O₂ with F⁻, as an oxidant", "H₂O₂ with NH₃, as an oxidant", "H₂O₂ with HCl, as an oxidant", "peracetic acid with HF, as an oxidant", "H₂SO₅, as an oxidant"], "about": "The products' complex is the lowest oxidised form that was found, which may lie further steps beyond the last saddle."}], "members": [{"member": "water", "ωB97M-V": 129.6, "PBE0-D3(BJ)": 119.1, "r²SCAN-D4": 111.9, "LC-ωPBE-D3(BJ)": 127.1, "CCSD(T)": 145.9, "ωB97M-V in C-PCM": 139.1}, {"member": "OH⁻", "ωB97M-V": 64.9, "PBE0-D3(BJ)": 63.3, "r²SCAN-D4": 61.2, "LC-ωPBE-D3(BJ)": 72.2, "CCSD(T)": 73.8, "ωB97M-V in C-PCM": 62.9}, {"member": "H₃O⁺ (hydrolysis)", "PBE0-D3(BJ)": 127.0, "r²SCAN-D4": 119.5, "LC-ωPBE-D3(BJ)": 135.1, "CCSD(T)": 142.7, "ωB97M-V in C-PCM": 132.8}, {"member": "HF", "ωB97M-V": 89.5, "PBE0-D3(BJ)": 85.9, "r²SCAN-D4": 76.4, "LC-ωPBE-D3(BJ)": 90.6, "CCSD(T)": 102.4, "ωB97M-V in C-PCM": 96.3}, {"member": "F⁻", "ωB97M-V": 114.1, "PBE0-D3(BJ)": 106.6, "r²SCAN-D4": 96.3, "LC-ωPBE-D3(BJ)": 118.6, "CCSD(T)": 122.9, "ωB97M-V in C-PCM": 108.6}, {"member": "HF₂⁻", "ωB97M-V": 82.1, "PBE0-D3(BJ)": 78.4, "r²SCAN-D4": 68.7, "LC-ωPBE-D3(BJ)": 87.6, "CCSD(T)": 94.0, "ωB97M-V in C-PCM": 80.2}, {"member": "HF with H₃O⁺", "ωB97M-V": 99.1, "PBE0-D3(BJ)": 95.5, "r²SCAN-D4": 88.2, "LC-ωPBE-D3(BJ)": 101.3, "CCSD(T)": 108.9, "ωB97M-V in C-PCM": 110.1}, {"member": "F⁻ with NH₄⁺", "ωB97M-V": 104.0, "PBE0-D3(BJ)": 95.3, "r²SCAN-D4": 89.8, "LC-ωPBE-D3(BJ)": 110.6, "CCSD(T)": 112.0, "ωB97M-V in C-PCM": 96.1}, {"member": "HF₂⁻ with NH₄⁺", "ωB97M-V": 76.0, "PBE0-D3(BJ)": 72.0, "r²SCAN-D4": 69.7, "LC-ωPBE-D3(BJ)": 79.1, "CCSD(T)": 85.1, "ωB97M-V in C-PCM": 78.6}, {"member": "water, helped by H₃PO₄", "ωB97M-V": 136.0, "PBE0-D3(BJ)": 126.3, "r²SCAN-D4": 118.7, "LC-ωPBE-D3(BJ)": 132.2, "ωB97M-V in C-PCM": 146.8}, {"member": "water, helped by NH₃", "ωB97M-V": 92.4, "PBE0-D3(BJ)": 80.2, "r²SCAN-D4": 73.5, "LC-ωPBE-D3(BJ)": 89.8, "CCSD(T)": 104.1, "ωB97M-V in C-PCM": 92.8}, {"member": "OH⁻ with N(CH₃)₄⁺", "ωB97M-V": 64.0, "PBE0-D3(BJ)": 58.0, "r²SCAN-D4": 53.8, "LC-ωPBE-D3(BJ)": 65.3, "ωB97M-V in C-PCM": 63.8}, {"member": "NH₂O⁻", "ωB97M-V": 75.3, "PBE0-D3(BJ)": 71.6, "r²SCAN-D4": 63.8, "LC-ωPBE-D3(BJ)": 79.2, "CCSD(T)": 87.1, "ωB97M-V in C-PCM": 73.3}, {"member": "H₂O₂, as an oxidant", "ωB97M-V": 145.2, "PBE0-D3(BJ)": 132.1, "r²SCAN-D4": 103.8, "LC-ωPBE-D3(BJ)": 164.0, "CCSD(T)": 148.1, "ωB97M-V in C-PCM": 148.0}, {"member": "HO₂⁻, as an oxidant", "ωB97M-V": 97.9, "PBE0-D3(BJ)": 81.6, "r²SCAN-D4": 50.5, "LC-ωPBE-D3(BJ)": 121.4, "CCSD(T)": 84.7, "ωB97M-V in C-PCM": 90.6}, {"member": "peracetic acid, as an oxidant", "ωB97M-V": 141.8, "PBE0-D3(BJ)": 123.3, "LC-ωPBE-D3(BJ)": 159.8, "CCSD(T)": 139.6, "ωB97M-V in C-PCM": 152.7}, {"member": "H₂O₂ with HF, as an oxidant", "ωB97M-V": 140.6, "PBE0-D3(BJ)": 129.9, "r²SCAN-D4": 105.3, "LC-ωPBE-D3(BJ)": 153.6, "CCSD(T)": 148.1, "ωB97M-V in C-PCM": 154.0}, {"member": "H₂O₂ with F⁻, as an oxidant", "ωB97M-V": 143.4, "PBE0-D3(BJ)": 125.1, "r²SCAN-D4": 93.2, "LC-ωPBE-D3(BJ)": 167.9, "CCSD(T)": 138.4, "ωB97M-V in C-PCM": 136.4}, {"member": "H₂O₂ with NH₃, as an oxidant", "ωB97M-V": 112.7, "PBE0-D3(BJ)": 96.3, "r²SCAN-D4": 66.8, "LC-ωPBE-D3(BJ)": 131.8, "CCSD(T)": 104.8, "ωB97M-V in C-PCM": 115.4}, {"member": "H₂O₂ with HCl, as an oxidant", "ωB97M-V": 145.0, "PBE0-D3(BJ)": 121.4, "r²SCAN-D4": 88.5, "LC-ωPBE-D3(BJ)": 166.5, "CCSD(T)": 131.4, "ωB97M-V in C-PCM": 143.4}, {"member": "peracetic acid with HF, as an oxidant", "ωB97M-V": 139.4, "PBE0-D3(BJ)": 124.2, "LC-ωPBE-D3(BJ)": 156.2, "ωB97M-V in C-PCM": 150.3}, {"member": "H₂SO₅, as an oxidant", "ωB97M-V": 143.1, "PBE0-D3(BJ)": 112.0, "r²SCAN-D4": 77.5, "LC-ωPBE-D3(BJ)": 161.7, "CCSD(T)": 114.5, "ωB97M-V in C-PCM": 144.7}]}, {"quantity": "the free energy of the whole reaction with the neutral reagent, between separate molecules with no explicit water at 25 °C, in kJ/mol", "methods_and_checks": ["Each cluster is a free molecule, whose name gives the bond that breaks after a dash, or as atoms 1 and 2 of its SMILES, and one step's rate isn't a film's etch rate. The functionals' values are def2-TZVPD single points by PySCF 2.15.1, in SMD water unless another continuum is named, on B3LYP-D4's structures, which a learned potential proposed, and with B3LYP-D4's vibrations. Any CCSD(T) is Psi4 1.11's DLPNO, with MP2's correction to the basis limit and ωB97M-V's solvation. The separate reactants are the cluster alone, and the etchant with its waters, each at 1 mol/L but for water, which is pure.", "Against eight measured equilibria, ωB97M-V's net reactions are 28 kJ/mol (109%) too favourable for the four in which HF replaces a borate's OH, and 6 (47%) off on average for the rest.", {"for": ["HF"], "about": "Against the NBS tables (Wagman et al., J. Phys. Chem. Ref. Data 11, Suppl. 2, 1982), ωB97M-V in SMD hydrates a lone HF 14 kJ/mol (43%) too weakly, and a water 4 kJ/mol (16%) too strongly, which by itself makes the side with HF too high."}], "members": [{"member": "water", "ωB97M-V": -48.6, "PBE0-D3(BJ)": -41.0, "r²SCAN-D4": -51.8, "LC-ωPBE-D3(BJ)": -44.6, "CCSD(T)": -47.4, "ωB97M-V in C-PCM": -56.1}, {"member": "HF", "ωB97M-V": -80.7, "PBE0-D3(BJ)": -71.2, "r²SCAN-D4": -85.2, "LC-ωPBE-D3(BJ)": -75.5, "CCSD(T)": -79.2, "ωB97M-V in C-PCM": -85.2}, {"member": "H₂O₂, as an oxidant", "ωB97M-V": -406.1, "PBE0-D3(BJ)": -399.2, "r²SCAN-D4": -401.0, "LC-ωPBE-D3(BJ)": -406.6, "CCSD(T)": -417.8, "ωB97M-V in C-PCM": -403.6}, {"member": "peracetic acid, as an oxidant", "ωB97M-V": -409.5, "PBE0-D3(BJ)": -400.2, "r²SCAN-D4": -394.8, "LC-ωPBE-D3(BJ)": -411.0, "CCSD(T)": -418.4, "ωB97M-V in C-PCM": -405.1}, {"member": "H₂SO₅, as an oxidant", "ωB97M-V": -428.3, "PBE0-D3(BJ)": -421.3, "r²SCAN-D4": -415.6, "LC-ωPBE-D3(BJ)": -432.3, "CCSD(T)": -437.6, "ωB97M-V in C-PCM": -424.9}], "agreement": {"margin": 4.0, "all methods": {"on_each_member's_sign": {"agree": 5, "disagree": 0}, "on_each_pair's_order": {"agree": 9, "disagree": 1}}, "PBE0-D3(BJ) against ωB97M-V": {"on_each_member's_sign": {"agree": 5, "disagree": 0}, "on_each_pair's_order": {"agree": 9, "disagree": 0, "too_close_to_tell": 1}, "mean_difference": 8.06, "mean_absolute_difference_as_percent_of_the_mean_size": 2.9, "mean_absolute_difference_in_changes_between_members_as_percent_of_their_mean_size": 0.7}, "r²SCAN-D4 against ωB97M-V": {"on_each_member's_sign": {"agree": 5, "disagree": 0}, "on_each_pair's_order": {"agree": 9, "disagree": 0, "too_close_to_tell": 1}, "mean_difference": 4.96, "mean_absolute_difference_as_percent_of_the_mean_size": 2.9, "mean_absolute_difference_in_changes_between_members_as_percent_of_their_mean_size": 5.0}, "LC-ωPBE-D3(BJ) against ωB97M-V": {"on_each_member's_sign": {"agree": 5, "disagree": 0}, "on_each_pair's_order": {"agree": 9, "disagree": 0, "too_close_to_tell": 1}, "mean_difference": 0.64, "mean_absolute_difference_as_percent_of_the_mean_size": 1.1, "mean_absolute_difference_in_changes_between_members_as_percent_of_their_mean_size": 2.2}, "CCSD(T) against ωB97M-V": {"on_each_member's_sign": {"agree": 5, "disagree": 0}, "on_each_pair's_order": {"agree": 9, "disagree": 0, "too_close_to_tell": 1}, "mean_difference": -5.44, "mean_absolute_difference_as_percent_of_the_mean_size": 2.4, "mean_absolute_difference_in_changes_between_members_as_percent_of_their_mean_size": 3.4}, "ωB97M-V in C-PCM against ωB97M-V": {"on_each_member's_sign": {"agree": 5, "disagree": 0}, "on_each_pair's_order": {"agree": 9, "disagree": 0, "too_close_to_tell": 1}, "mean_difference": -0.34, "mean_absolute_difference_as_percent_of_the_mean_size": 1.6, "mean_absolute_difference_in_changes_between_members_as_percent_of_their_mean_size": 2.9}}}]}